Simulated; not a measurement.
{"formula": "LaTaN3", "space_group": "C2/m", "property": "spin–orbit splittings at the band edges", "method": {"name": "r²SCAN with spin–orbit coupling", "program": "dft", "known_error": "In our tests on 11 semiconductors with no atom heavier than tellurium, r²SCAN's split-off energies were typically 5% under the measured ones (in Carrier and Wei, arXiv:cond-mat/0403409), while its gaps are usually too narrow, and its spin splittings have had only one test against measurement (Sakano et al., arXiv:1205.3005)."}, "notes": ["The bands, and so the gap, were made self-consistent with spin–orbit coupling, with no atom moved.", "The crystal has an inversion, which with time reversal keeps every level twofold, so no band's spins are split.", "Coordinates of k are in the reciprocal axes of the conventional cell.", "The remaining notes are on the crystal's structure and ground state.", "The gap in r²SCAN is typically 20 to 30% too narrow, by our tests."], "caution": "The crystal's structure or ground state is in some doubt; see the notes after the results.", "structure": {"cell": {"a": 11.866, "b": 4.003, "c": 6.441, "beta": 104.26}, "sites": [["La", "4i", 0.1186, 0, 0.3364], ["Ta", "4i", 0.3492, 0, 0.1174], ["N", "4i", 0.1697, 0, 0.9748], ["N", "4i", 0.3389, 0, 0.4051], ["N", "4i", 0.4762, 0, 0.8814]], "relaxed_in": "r²SCAN", "starting_structure": "a calculated one from the Alexandria database"}, "values": {"r²SCAN_gap_without_the_coupling_eV": 1.16, "r²SCAN_gap_with_the_coupling_eV": 1.16, "valence_top_at": "zone-boundary point k = (0.5, 0.5, −0.5)", "conduction_bottom_at": "zone-boundary point k = (0, 0, 0.5)", "valence_spin_splitting_meV": 0, "valence_spin_splitting_coefficient_α_eV_Å": 0, "conduction_spin_splitting_meV": 0, "conduction_spin_splitting_coefficient_α_eV_Å": 0}, "ground_state": {"method": "r²SCAN", "program": "dft", "energy_above_hull_meV_per_atom": 89, "magnetic_order": "none"}, "notes_on_the_results": {"notes": ["Without the coupling, neither edge is a threefold level that lies clear of the other bands, so no split-off energy is given.", "The remaining notes are on the crystal's structure and ground state.", "Another structure of this formula, one from the Materials Project in space group P2_1/c, lies 29 meV per atom below the crystal."]}, "run_times": {"this_property": ["r²SCAN+SOC single point with band energies (10 atoms, 72 k-points, with a search for the band edges over many further k-points): 15 s on 16 vCPUs (Intel Xeon)."]}}